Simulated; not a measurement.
{"reaction": "AsH2(SiMe3) → AsH2 + SiMe3", "what": "Loss of SiMe3 from (trimethylsilyl)arsine as a radical, in the gas", "ligands": {"SiMe3": "trimethylsilyl"}, "about": "Each species is calculated as one uncharged molecule in vacuum, in its lowest form found, whatever its form in a real solid, liquid or vapour. Molecules are chosen to fill series, and some have never been made.", "series": ["Loss of SiMe3 from MH2(SiMe3) as a radical, in the gas", "Loss of X from AsH2X as a radical, in the gas", "Loss of SiMe3 from As(SiMe3)Z2 as a radical, in the gas"], "method": {"program": "The DFT code, in Gaussian basis sets, with all electrons and scalar relativity (X2C).", "structures": "Shapes, conformers and spins were searched with the learned potential OrbMol-v2. The lowest few of each spin were then relaxed in PBE0-D3(BJ), which also gave the harmonic vibrations. That used x2c-TZVPPall on C and H, and the energies' basis on other atoms.", "energies": "Single points on those structures, each with a search for lower electronic states, in x2c-TZVPPall (quadruple zeta from K on) with added diffuse functions, and with no counterpoise correction. Open shells are unrestricted, and so is a singlet where that lowers it. Each species has the spin that is lowest in ωB97M-V, which is the main method. ωB97M(2) is a double hybrid.", "CCSD(T)": "On restricted Hartree–Fock orbitals, in x2c-TZVPPall, plus MP2's change on going to x2c-QZVPPall with added diffuse functions. Hf to Hg instead have cc-pwCVTZ-PP and cc-pwCVQZ-PP, with core potentials. The valence is correlated, with any shells just under it, and the rest is frozen. It isn't extrapolated to a complete basis.", "thermal_terms": "An ideal gas at 1 bar, of rigid rotors with PBE0-D3(BJ)'s unscaled harmonic vibrations. The entropy of modes under about 100 cm⁻¹ is damped by Grimme's formula. Only one conformer counts, so entropies and free energies of floppy molecules are rough. All the methods share these terms, and the spin–orbit shift.", "charges_and_bond_orders": "Intrinsic charges and spin populations come from the DFT code's own form of intrinsic atomic orbitals, and bond orders are Wiberg–Mayer indices in similar orbitals.", "spin_orbit_coupling": "Only degenerate radicals' first-order lowering is counted, from their PBE0 orbitals, or for a free atom from the DFT code's built-in PBE atom."}, "check_against_measurements": "On 36 measured main-group bond enthalpies (nearly all to H, halogens or alkyls, and none of them to Ga or In), ωB97M-V is off by a mean of 10 kJ/mol (3.1%), and passes the marks that were set beforehand. Its changes between like molecules are 18% off, and 40 of the 40 clear ones have the right sign. The other methods' mean errors are PBE0-D3(BJ) 4.7% on 39, r²SCAN-D4 5.4% on 39, ωB97M(2) 3.3%, CCSD(T) 3.3% on 38. Cases that the two ωB97M functionals were probably fitted to don't count for those.", "check_of_the_search": "Of 139 random reactions that were searched again, with 2.5 times the effort and other random starts, 0 of 263 species and 2 of 32 saddles came out over 4 kJ/mol lower. The largest fall in a barrier was 41 kJ/mol (13%). The reaction enthalpies moved by a mean of 0.1 kJ/mol (0.04%). That leaves out 1 whose repeat hadn't ended.", "products_less_reactants": {"enthalpy_at_298_K_kJ_per_mol": {"ωB97M-V": 289.9, "PBE0-D3(BJ)": 282.6, "r²SCAN-D4": 272.5, "ωB97M(2)": 294.4, "CCSD(T)": 289.0}, "agreement": "The 5 values agree on its sign. They span 22 kJ/mol, or 8% of ωB97M-V's.", "its_parts_kJ_per_mol": {"ωB97M-V electronic energy": 299.9, "spin–orbit shift": 0.0, "PBE0-D3(BJ) zero-point energy": -13.0, "heating to 298 K": 3.0}, "PBE0-D3(BJ)_entropy_at_298_K_J_per_mol_K": 158, "ωB97M-V_Gibbs_energy_at_1_bar_kJ_per_mol": {"298 K": 243, "500 K": 211, "700 K": 180}, "D3(BJ)_dispersion's_part_of_PBE0's_value_kJ_per_mol": 11.4}, "the_broken_bond_in_PBE0-D3(BJ)": {"ligand": "SiMe3", "distances_Å": {"As–Si": 2.375}, "bond_order": 0.94, "relaxed_force_constant_N_per_m": 158, "ligand's_intrinsic_charge_e": 0.16, "ligand's_Bader_charge_e": 0.51, "electronic_energy_to_part_the_unrelaxed_fragments_kJ_per_mol": 292, "their_relaxation_afterwards_kJ_per_mol": {"the rest": 0, "the ligand": 0}}, "ceilings_on_the_rate": {"method": "A rough ceiling, as no path was searched: the equilibrium constant, times the rate at which the two products would rejoin if every collision of hard spheres 5 Å across did so, and at most kT/h. A barrier to rejoining, a change of spin or the need to line up makes the real rate lower, perhaps by powers of ten. It's the forward rate alone, in the high-pressure limit, so a small molecule at a reactor's pressure can be far slower, and a surface far faster. The rates aren't checked against measurements, and an error of 10 kJ/mol changes one 8-fold at 300 °C. The methods share their entropies, whose error can be tenfold too, and isn't in the spread.", "200 °C": {"log10_of_the_rate_per_s": {"ωB97M-V": -13.9, "PBE0-D3(BJ)": -13.1, "r²SCAN-D4": -12.0, "ωB97M(2)": -14.4, "CCSD(T)": -13.9}, "spread_across_methods_in_powers_of_ten": 2.4, "in_ωB97M-V": {"set_by": "the products' parting", "ΔH_kJ_per_mol": 288, "log10_of_the_prefactor_of_exp(−ΔH/RT)_per_s": 17.9}}, "300 °C": {"log10_of_the_rate_per_s": {"ωB97M-V": -8.4, "PBE0-D3(BJ)": -7.7, "r²SCAN-D4": -6.8, "ωB97M(2)": -8.8, "CCSD(T)": -8.3}, "spread_across_methods_in_powers_of_ten": 2.0, "in_ωB97M-V": {"set_by": "the products' parting", "ΔH_kJ_per_mol": 287, "log10_of_the_prefactor_of_exp(−ΔH/RT)_per_s": 17.8}}, "400 °C": {"log10_of_the_rate_per_s": {"ωB97M-V": -4.5, "PBE0-D3(BJ)": -4.0, "r²SCAN-D4": -3.2, "ωB97M(2)": -4.9, "CCSD(T)": -4.5}, "spread_across_methods_in_powers_of_ten": 1.7, "in_ωB97M-V": {"set_by": "the products' parting", "ΔH_kJ_per_mol": 286, "log10_of_the_prefactor_of_exp(−ΔH/RT)_per_s": 17.6}}}, "species": [{"species": "AsH2(SiMe3)", "name": "(trimethylsilyl)arsine", "formula": "C3H11AsSi", "spin": "singlet", "starts_relaxed": {"by the learned potential": 24, "by DFT, until clearly higher": 1}, "in_PBE0-D3(BJ)": {"bonds_to_the_centre": [{"ligand": "H", "count": 2, "distances_Å": {"As–H": 1.52}, "bond_order": 0.98, "relaxed_force_constant_N_per_m": 279, "ligand's_intrinsic_charge_e": -0.01}, {"ligand": "SiMe3", "count": 1, "distances_Å": {"As–Si": 2.375}, "bond_order": 0.94, "relaxed_force_constant_N_per_m": 158, "ligand's_intrinsic_charge_e": 0.16}], "angles_degrees": {"H–As–H": [92], "H–As–Si": [92, 93]}, "centre's_charge_e": {"intrinsic": -0.13, "Bader": 0.02}, "dipole_moment_D": 1.49, "highest_filled_level_eV": -6.94, "orbital_gap_eV": 6.55, "zero_point_energy_kJ_per_mol": 332.6, "entropy_at_298_K_J_per_mol_K": 404, "strongest_harmonic_infrared_bands_[cm⁻¹,km/mol]": [[862, 290], [1271, 74], [2182, 77], [2194, 89], [3125, 25]], "atoms_Å": "As 0.000 0.000 0.000; H -0.904 -0.264 1.193; H 1.001 0.757 0.857; C -1.482 3.077 0.914; Si -1.162 1.989 -0.577; C -0.108 2.905 -1.827; C -2.786 1.473 -1.358; H -2.019 3.983 0.619; H -2.084 2.553 1.659; H -0.546 3.377 1.388; H -0.615 3.813 -2.161; H 0.852 3.197 -1.396; H 0.091 2.287 -2.705; H -2.620 0.837 -2.230; H -3.406 0.919 -0.650; H -3.349 2.351 -1.683"}}, {"species": "AsH2", "name": "arsenic dihydride", "formula": "H2As", "spin": "doublet", "⟨S²⟩_in_ωB97M-V": 0.753, "starts_relaxed": {"by the learned potential": 8, "by DFT, until clearly higher": 3}, "in_PBE0-D3(BJ)": {"bonds_to_the_centre": [{"ligand": "H", "count": 2, "distances_Å": {"As–H": 1.523}, "bond_order": 1.0, "relaxed_force_constant_N_per_m": 280, "ligand's_intrinsic_charge_e": -0.01}], "angles_degrees": {"H–As–H": [91]}, "centre's_charge_e": {"intrinsic": 0.02, "Bader": 0.55}, "centre's_intrinsic_spin_population": 1.05, "dipole_moment_D": 0.19, "highest_filled_level_eV": -6.86, "orbital_gap_eV": 3.76, "zero_point_energy_kJ_per_mol": 32.2, "entropy_at_298_K_J_per_mol_K": 225, "strongest_harmonic_infrared_bands_[cm⁻¹,km/mol]": [[1001, 18], [2181, 99], [2194, 110]], "atoms_Å": "As 0.000 0.000 0.000; H -0.343 -0.314 1.450; H 1.233 -0.890 0.081"}}, {"species": "SiMe3", "name": "trimethylsilyl radical", "formula": "C3H9Si", "smiles": "C[Si](C)C", "spin": "doublet", "⟨S²⟩_in_ωB97M-V": 0.751}], "run_times": ["search over shapes, conformers and spins, with the learned potential OrbMol-v2, 3 runs (3 to 16 atoms): 10 to 95 s each on 4 vCPUs (AMD EPYC).", "PBE0-D3(BJ) relaxations and vibrations, in the DFT code (16 atoms): 98 s on 8 vCPUs (AMD EPYC).", "single points in four functionals, with PBE0's charges and bond orders, in the DFT code (16 atoms): 54 s on 8 vCPUs (AMD EPYC).", "PBE0-D3(BJ) relaxations and vibrations, in the DFT code, 2 runs (3 to 13 atoms): 29 to 36 s each on 4 vCPUs (AMD EPYC).", "single points in four functionals, with PBE0's charges and bond orders, in the DFT code, 2 runs (3 to 13 atoms): 12 to 38 s each on 4 vCPUs (AMD EPYC).", "CCSD(T) in a triple-zeta basis, and MP2 in a quadruple-zeta one, in the DFT code, 2 runs (13 to 16 atoms): 49 to 123 s each on 16 vCPUs (AMD EPYC).", "CCSD(T) in a triple-zeta basis, and MP2 in a quadruple-zeta one, in the DFT code (3 atoms): 5 s on 4 vCPUs (AMD EPYC).", "PBE0-D3(BJ) single points of the two unrelaxed fragments, in the DFT code (3 atoms): 8 s on 4 vCPUs (AMD EPYC)."]}